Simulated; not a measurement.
{"formula": "CaBi2", "space_group": "Cmcm", "property": "sound speeds, the Debye temperature, and rough estimates of the thermal conductivity", "method": {"name": "Christoffel's equation for sound, starting from the crystal as relaxed in revTPSS", "program": "VASP 6.6.1", "run_in": "revTPSS", "by_quantity": ["Debye temperature, longitudinal speed of sound, transverse speed of sound: revTPSS, from the elastic constants"], "in_general": "The elastic constants, from strained cells in the ground state's own method, give the speeds and the Debye temperature. Cahill's model gives the conductivity of a glass, and Slack's formula a rough one for the crystal, with no scattering calculated and the anharmonicity guessed from Poisson's ratio. In our test on 51 measured crystals, with r²SCAN's elastic constants, Slack's was typically off by a factor of 2.6, either way. The ground state's own program gives the stresses. Our own scripts fit the elastic constants to them, and apply the published formulas."}, "values": {"longitudinal_sound_speed_of_a_polycrystal_in_km/s": 2.91, "shear_sound_speed_of_a_polycrystal_in_km/s": 1.61, "Debye_mean_of_the_sound_speeds_in_km/s": 1.78, "highest_sound_speed_in_any_direction_in_km/s": 3.32, "lowest_sound_speed_in_any_direction_in_km/s": 1.27, "acoustic_impedance_of_a_polycrystal_in_MRayl": 24.3, "Debye_temperature_from_the_elastic_constants_in_K": 170, "least_lattice_thermal_conductivity_at_300_K_by_Cahill's_model_in_W/(m_K)": 0.34, "lattice_thermal_conductivity_at_300_K_by_Slack's_formula_in_W/(m_K)": null}, "structure": {"cell": {"a": 4.758, "b": 16.928, "c": 4.521}, "sites": [["Ca", "4c", 0, 0.0983, 0.25], ["Bi", "4c", 0, 0.4338, 0.25], ["Bi", "4c", 0, 0.7426, 0.25]], "relaxed_in": "revTPSS", "starting_structure": "a measured one from the Crystallography Open Database"}, "notes_on_the_results": {"notes": ["Sound, from the elastic constants by VASP's revTPSS: in a polycrystal 2.91 km/s lengthwise and 1.61 in shear, from a bulk modulus of 41.9 GPa, a shear modulus of 21.6 GPa and a density of 8.35 g/cm³. Its acoustic impedance is 24.3 MRayl.", "The three waves' speeds in km/s are 2.97, 2.02 and 1.46 along a; 2.72, 1.72 and 1.46 along b; 2.87, 2.02 and 1.72 along c. Over all directions they range from 1.27 to 3.32.", "Debye temperature: 170 K, from a mean speed of 1.78 km/s, which is over the single crystal's directions and weights the slowest waves most.", "Cahill's model gives 0.34 W/(m K) at 300 K for the conductivity that its lattice would have as a glass, which is roughly the least that it could have.", "In revTPSS it is a metal, whose electrons carry and scatter heat, so Slack's estimate is left out."]}, "run_times": {"this_calculation": ["The learned potential PET-OMat, finite-difference Hessian to precondition DFT's relaxation, 6 runs (6 atoms): 8 to 11 s each on 4 vCPUs (Intel Xeon), summing to 59 s.", "VASP, revTPSS relaxation in a fixed cell for the elastic constants, 6 runs (6 atoms, 2,940 k-points): from 35 min (3 steps) to 62 min (4 steps) on 32 vCPUs, summing to 4.3 h.", "Together these used 138 vCPU-hours."]}}